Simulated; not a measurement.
{"formula": "ScMgPdGa", "space_group": "F-43m", "property": "Bader charges", "method": {"name": "r²SCAN, with Bader's analysis of the density", "program": "our DFT code", "known_error": "In our tests on over 100 crystals, our DFT code's and VASP's mean charges of an element differed by 0.01 e in the median, and by about 0.3 e at most, in perchlorates, where our DFT code's match a calculation with all the electrons."}, "notes": ["A Bader charge is not an oxidation state: in a salt it's usually smaller, and in an alloy it also counts how the atoms share the space.", "Our own script averages the atoms' charges, and gives any maximum of the density on a bond between two like atoms of a non-metal or metalloid to those atoms.", "Electrons between the atoms, as in an electride, count as an atom's unless the density has a maximum there."], "values": {"mean_charges_e": {"Sc": 1.51, "Mg": 1.57, "Pd": -1.78, "Ga": -1.3}, "mean_basin_volumes_Å3": {"Sc": 11.3, "Mg": 5.9, "Pd": 27.4, "Ga": 25.1}}, "structure": {"cell": {"a": 6.53}, "sites": [["Sc", "4a", 0, 0, 0], ["Mg", "4b", 0.5, 0.5, 0.5], ["Pd", "4c", 0.25, 0.25, 0.25], ["Ga", "4d", 0.75, 0.75, 0.75]], "relaxed_in": "r²SCAN", "starting_structure": "a calculated one from the Alexandria database"}, "ground_state": {"method": "r²SCAN", "program": "our DFT code", "energy_above_hull_meV_per_atom": 45, "magnetic_order": "none"}, "run_times": {"this_property": ["Our DFT code, r²SCAN single point with Bader charges (4 atoms, 15×15×15 k-mesh): 13 s on 4 vCPUs (AMD EPYC)."]}}